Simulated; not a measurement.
{"formula": "C14H14Cl2N4Zn", "space_group": "P2_1", "property": "point defect", "of": {"defect": "F on Cl's site", "site": ["Cl", "2a", 0.0778, 0.1775, 0.3696]}, "method": {"name": "r²SCAN+rVV10 supercell at one k-point, searched from several starting structures in PBEsol, corrected for its size, and set against HSE06's band edges", "program": "VASP 6.6.1, with our DFT code for the band edges and the permittivity, and pydefect 0.10.1 for the correction"}, "notes": ["Charges from +2 to −2 were calculated, in a supercell of 140 atoms whose images lie 11.0 Å apart. There, at one mean-value k-point, away from Γ, VASP relaxed 16 defect structures with PBEsol, and then, with r²SCAN+rVV10, the best at each charge that the defect held. A relaxation stops, often at its first step in the second functional, once it is predicted to gain under 4 meV more in the first or 8 meV in the second, and that gain is counted. One that runs out of steps may have up to 50 meV left. The size correction (after Kumagai and Oba) uses a static permittivity of 3.5 to 4.1 by axis. Of two sites it is on the one that is lowest at a charge of 0, by 0.10 eV in PBEsol. Its other charges were started only there, and on another site its levels may differ.", "An electron that might trap itself beside it wasn't sought. Only the nearest neighbours are listed, so longer bonds may be left out. HSE06 often makes so wide a gap too narrow, by a few tenths of an eV or, in the widest, by over 2 eV, so levels may lie further from one edge or both than is given, and one just inside the true gap may be missed. The edges' error also passes into the formation energies of charged states, and of those with a shallow or localised carrier.", "The remaining notes are on the crystal's structure and ground state.", "The gap in r²SCAN+rVV10 is typically 20 to 30% too narrow, by our tests."], "caution": "Some of these results are doubtful; see the notes after them.", "values": {"host_band_gap_eV": 5.28, "stable_charges": [0], "transition_levels": [], "formation_energy_with_fermi_level_at_valence_band_top_eV": {"0": 0.28}, "formation_energy_with_fermi_level_in_mid_gap_eV": 0.28, "growth_for_these_energies": {"chemical_potentials_from_elements_at_0_K_eV": {"F": -3.94, "Cl": -2.42}, "in_equilibrium_with": ["the phases into which the crystal would decompose, in its place", "elemental C", "solid CH₄ from the Materials Project", "solid NH₄Cl from the Materials Project", "solid Zn₂(NH₃)₂(NH₂)₃Cl from OQMD", "solid NH₄F·NH₃ from the Materials Project", "solid Zn(NH₃)₂Cl₂ (structure by analogy)"]}}, "structure": {"cell": {"a": 7.494, "b": 10.89, "c": 8.915, "beta": 96.53}, "sites": [["Zn", "2a", 0.1918, -0.0004, 0.2996], ["C", "2a", 0.0547, 0.279, 0.7532], ["C", "2a", 0.1445, 0.4775, 0.231], ["C", "2a", 0.1459, 0.5524, 0.9638], ["C", "2a", 0.1966, 0.489, 0.3849], ["C", "2a", 0.1981, 0.2351, 0.8521], ["C", "2a", 0.2101, 0.5586, 0.1296], ["C", "2a", 0.2469, 0.3323, 0.9476], ["C", "2a", 0.2565, 0.9563, 0.6284], ["C", "2a", 0.3122, 0.5824, 0.439], ["C", "2a", 0.3273, 0.6519, 0.1844], ["C", "2a", 0.3567, 0.8917, 0.7437], ["C", "2a", 0.3773, 0.6649, 0.3389], ["C", "2a", 0.4642, 0.814, 0.6701], ["C", "2a", 0.4993, 0.7681, 0.3993], ["N", "2a", 0.0173, 0.3952, 0.7871], ["N", "2a", 0.1361, 0.4266, 0.9069], ["N", "2a", 0.2977, 0.9198, 0.4933], ["N", "2a", 0.4265, 0.8333, 0.521], ["H", "2a", 0.0234, 0.7336, 0.3399], ["H", "2a", 0.0103, 0.5907, 0.9422], ["H", "2a", 0.0536, 0.404, 0.1908], ["H", "2a", 0.1459, 0.4246, 0.4624], ["H", "2a", 0.1576, 0.0275, 0.6334], ["H", "2a", 0.2329, 0.6058, 0.898], ["H", "2a", 0.2588, 0.1453, 0.8568], ["H", "2a", 0.3498, 0.5916, 0.5597], ["H", "2a", 0.353, 0.9025, 0.8636], ["H", "2a", 0.3508, 0.3415, 0.0406], ["H", "2a", 0.3772, 0.7167, 0.1064], ["H", "2a", 0.3694, 0.2335, 0.5529], ["H", "2a", 0.4352, 0.2473, 0.2887], ["H", "2a", 0.4805, 0.3343, 0.689], ["Cl", "2a", 0.0778, 0.1775, 0.3696], ["Cl", "2a", 0.3943, 0.0206, 0.1349]], "relaxed_in": "r²SCAN+rVV10", "starting_structure": "a measured one from the Crystallography Open Database"}, "ground_state": {"method": "r²SCAN+rVV10", "program": "our DFT code", "energy_above_hull_meV_per_atom": 222, "magnetic_order": "none"}, "notes_on_the_results": {"notes": ["Aligned by the mean electrostatic potential, HSE06's valence-band top lies 0.41 eV below r²SCAN+rVV10's, and its conduction-band bottom 0.42 eV above r²SCAN+rVV10's, whose gap is 4.45 eV with the supercell's settings. Unless it is said below, a deep level stays put while those edges move, so its depth changes by that edge's shift.", "The defect is neutral at every Fermi level, with no level in the gap.", "At a charge of 0, it has 1 Zn at 1.87 Å and 1 H at 2.18 Å, where Cl had 1 Zn at 2.24 Å and 1 H at 2.65 Å, and lies 0.6 Å off the site.", "By these energies the crystal can't form from Cl₂, H₂ and N₂ at 1000 K and 1 bar (−1.20 eV for Cl, −0.71 eV for H and −1.03 eV for N), so, of the growths that its competing phases allow, the one that needs the least of those gases is taken, whether or not it is the best. These energies put the crystal 222 meV per atom above its competing phases of other formulas, so it is taken as level with them, which narrows the chemical potentials' range or fixes them.", "No growth is in equilibrium with so unstable a crystal. Its own atoms' chemical potentials are on average 0.22 eV higher than those that are used, and one element's may be many times that, which would shift the formation energies, but not the levels."], "on_the_method": {"known_error": "This sort of defect wasn't checked systematically, but donors' levels deeper than 0.1 eV were 0.4 eV from measured ones on average, and anion vacancies' 0.6 eV; formation energies were 0.5 eV off for Schottky and Frenkel pairs, nearly all in halides, and a like calculation of neutral oxygen vacancies was 0.8 eV off."}}, "run_times": {"this_property": ["Our DFT code, r²SCAN single point, 2 runs (70 atoms): 16 s (16 k-points) and 32 s (60 k-points) on 16 vCPUs (AMD EPYC).", "Our DFT code, r²SCAN single point with band energies, 3 runs (70 atoms, 16 k-points): from 22 s (bands at 17 k-points) to 91 s (bands at 68 k-points) on 16 vCPUs (AMD EPYC), summing to 2.5 min.", "Our DFT code, HSE06 single point with band energies (70 atoms, 8 k-points, bands at 2 k-points): 3.0 min on 32 vCPUs (Intel Xeon).", "Our DFT code, r²SCAN single point with band energies (70 atoms, 36 k-points, bands at 4 k-points): 28 s on 16 vCPUs (Intel Xeon).", "Our DFT code, r²SCAN DFPT Γ-point phonons, permittivity and Born charges with their ground state (70 atoms, 16 k-points, further k-points of its own for the field's response): 6.4 min on 16 vCPUs (Intel Xeon).", "pydefect, finite-size charge corrections, 12 runs: 2 to 4 s each on 4 vCPUs (AMD EPYC), summing to 30 s.", "Its runs, timed or not, include those on the perfect crystal, and any on an element, but not those behind its hull of competing phases."]}}